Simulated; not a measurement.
{"property": "local vibrational modes of a defect", "host": "bulk 2H-MoS₂", "formula": "MoS2", "defect": "Se on a site of S paired with an interstitial H", "symbol": "Se_S–H_i", "charge": "0", "space_group_of_the_host": "P6_3/mmc", "series": ["Local modes of an interstitial H paired with another defect, in bulk 2H-MoS₂", "Local modes of Se_S–H_i in bulk 2H-MoS₂, by charge", "Local modes of Se_S–H_i(0) across hosts"], "method": "Every value is calculated by DFT, and not measured, in the plane-wave PAW program VASP 6.6.1, and is in the meta-GGA r²SCAN unless it's under another method's name. The cell has 72 sites, on the measured lattice (Physical Review B 65, 0921051, 2002), with one mean-value k-point, a cutoff of 500 eV and the PAW files H_GW, Mo_sv_GW, S_GW and Se_GW. Each run began with a rough one in PBEsol. The form and spin that it starts from were the lowest at this charge in HSE06, in a search of many sites, shapes and spins in our DFT code, on an earlier build, in which this charge is stable for some Fermi levels. That leaves out states whose carrier spreads into the host's bands. Such a search misses a lower form in about 4% of cases. r²SCAN relaxed that start, and moved the light atom (H#1) by ±0.02 Å along three axes. The other force constants began as the perfect supercell's in r²SCAN, with guessed springs for new bonds. Those that a local mode needs were then calculated, by further moves along it, until at least 95% of it lay along calculated moves. That analysis is by our own code. To compare methods, the screened hybrid HSE06 and the GGAs PBEsol and RPBE were each set to relax the defect in that cell, and to move it there along the highest of those modes, up to three (only the highest of a degenerate set), allowing for a small change in their shape. All keep that one lattice. Each method's own would change its values. A stretch's anharmonic levels solve Schrödinger's equation on r²SCAN's curve along that mode alone. That leaves out its coupling to bends, rotation and the neighbours' own motion, which matters most for H between two atoms or in a strong hydrogen bond. There is no dispersion term, spin–orbit coupling, temperature or zero-point expansion of the lattice.", "lab_check": "For modes of H, r²SCAN passed a check against 43 measured lines, mostly stretches, in Si, Ge, III–V and II–VI compounds and oxides. Taking the anharmonic fundamental where one is given, it was 3.3% off on average and 12% at worst, and its changes between defects in one host were 15% off, with the right sign in all 61 that were over 3%. Ten of those stretches have only a harmonic value, which was 5% too high on average. With the same anharmonic shifts, HSE06 was about 4% off (mostly too high), PBEsol 6% (mostly too low) and RPBE 3%. Over both H and heavier atoms, 45 isotope shifts were 4.6% off. Most of the measured lines were read in abstracts, reviews and tables, and no mode in a gap of the host's bands was among them.", "known_error": "In 95 defects in oxides, nitrides and other crystals with wide gaps, a cell of about twice this size changed local modes by 0.5% on average and 2.6% at most, but for one that relaxed otherwise. A 2×2×2 k-mesh changed those of about 120 defects by 0.2% on average and 3% at most. Harder PAW files at 950 eV changed 115 defects' modes by 0.5% on average and 7% at most. Moving every atom changed three defects' by at most 0.2%. A mode near a band's edge can count as local in one cell and not in another, and one can be missed if it's weakly localised, above all in a gap, or if it lies mostly on a displaced neighbour. Under 1,000 cm⁻¹ HSE06's values, which come from its forces, are now and then rough. ", "definitions": "A local mode here lies outside the perfect crystal's phonon bands (over 1% above their top, or in a gap and 2.5% clear of them), and has at least 30% of its kinetic energy on the light atoms and their neighbours. The defect's other atoms may have modes of their own, which are given apart, and only where they were calculated and lie over 2% above the bands. The point group is that of the atoms within about 3 Å of the defect, to 0.05 Å. Modes that it makes degenerate are given as one, at their mean, since the cell's shape and its k-points can split them, and can lower the point group too. Wavenumbers are harmonic unless they're called anharmonic, and are for each element's commonest isotope. Whether a mode shows in infrared absorption or Raman scattering isn't calculated. A light atom's force constants and own wavenumbers are with every other atom held, along its three principal axes, and aren't lines of a spectrum. Its quartiles are those of the wavenumbers among which its kinetic energy along that axis is shared once all atoms move. Inside the host's bands these are rough, since they rest mostly on the perfect crystal's force constants, and are no sharp lines. A small v is a vacancy.", "notes": ["In the search this charge was stable over less than 0.15 eV of Fermi levels in HSE06, so it may not occur in equilibrium."], "structure_in_r²SCAN": {"shape": "One H lies between the sites, with 1 S at 1.40 Å. One Se lies on a 3-fold site of S, with 3 Mo at 2.52 Å and 7 S at 3.18 to 3.23 Å. Those two atoms are 3.50 Å apart.", "point_group": "C1", "atoms_Å": {"H#1": "0.000 0.000 0.000", "S#2": "0.851 0.488 -0.996", "Se#3": "-0.647 3.309 -0.935", "Mo#4": "2.559 1.491 -2.720"}, "largest_force_left_eV/Å": 0.005}, "electrons_in_r²SCAN": {"net_spin_μB": 1, "moments_in_the_atoms'_spheres_μB": {"H#1": 0.06, "S#2": 0.06, "Mo#4": 0.47}, "least_gap_within_one_spin_at_the_k_point_eV": 0.93, "energies_of_other_net_spins_above_it_unrelaxed_eV": {"3 μB": 1.4}}, "top_of_the_host's_phonon_bands_in_r²SCAN": "476 cm⁻¹, from the force constants of a perfect cell of 120 sites. Those lack the long-range field of the longest longitudinal optical waves, which may lie higher, or in a gap. Without that field a gap among the optical bands can also close, and a mode in it then isn't listed.", "local_modes": [{"r²SCAN_wavenumber_cm⁻¹": 2079, "degeneracy": 1, "lies": "337% above the host's phonon bands", "motion": "It mainly stretches S#2–H#1.", "shares_of_its_kinetic_energy": {"H#1": 0.98, "S#2": 0.02}, "moves_for_a_longest_of_1": {"H#1": "-0.60 -0.35 0.72"}, "changes_of_bonds_with_those_moves": {"H#1–S#2": 1.03}, "direction_of_H#1's_move": "44° from the c axis", "isotopes_in_r²SCAN": [{"change": "D in place of H at H#1", "wavenumber_cm⁻¹": 1489, "shift_cm⁻¹": -590.3, "ratio_of_H's_to_D's": 1.396}, {"change": "³⁴S in place of ³²S at S#2", "wavenumber_cm⁻¹": 2078, "shift_cm⁻¹": -1.5}], "anharmonic_in_r²SCAN": {"fundamental_cm⁻¹": 1825, "change_from_the_harmonic_%": -12.2, "first_overtone_cm⁻¹": 3351, "fundamental_with_D_cm⁻¹": 1362, "ratio_of_H's_to_D's": 1.34, "change_in_S#2–H#1_in_Å_and_energy_in_eV": ["-0.328 1.807", "-0.164 0.308", "0.000 0.000", "0.164 0.140", "0.328 0.372", "0.492 0.556", "0.656 0.667", "0.820 0.724"], "notes": ["So large a change makes both values rough.", "Of the terms that are left out, the neighbours' giving way to its mean pull would by itself lower it by roughly 3%."]}, "by_method_cm⁻¹": {"r²SCAN": 2079, "HSE06": 2235, "PBEsol": 1756, "RPBE": 1937}, "methods'_range_as_%_of_their_mean": 23.9}, {"r²SCAN_wavenumber_cm⁻¹": 635, "degeneracy": 1, "lies": "34% above the host's phonon bands", "motion": "H#1 moves across its bond to S#2: a bend, or wag.", "shares_of_its_kinetic_energy": {"H#1": 0.94, "S#2": 0.04}, "moves_for_a_longest_of_1": {"H#1": "-0.55 -0.42 -0.72"}, "direction_of_H#1's_move": "44° from the c axis", "isotopes_in_r²SCAN": [{"change": "D in place of H at H#1", "no_value": "It then mixes with other modes, or no longer counts as local."}, {"change": "³⁴S in place of ³²S at S#2", "wavenumber_cm⁻¹": 634, "shift_cm⁻¹": -0.8}], "by_method_cm⁻¹": {"r²SCAN": 635, "HSE06": 651, "PBEsol": 539, "RPBE": 578}, "methods'_range_as_%_of_their_mean": 18.7}, {"r²SCAN_wavenumber_cm⁻¹": 540, "degeneracy": 1, "lies": "14% above the host's phonon bands", "motion": "H#1 moves across its bond to S#2: a bend, or wag.", "shares_of_its_kinetic_energy": {"H#1": 0.95}, "moves_for_a_longest_of_1": {"H#1": "-0.55 0.83 -0.06"}, "direction_of_H#1's_move": "86° from the c axis", "isotopes_in_r²SCAN": [{"change": "D in place of H at H#1", "no_value": "It then mixes with other modes, or no longer counts as local."}], "by_method_cm⁻¹": {"r²SCAN": 540, "HSE06": 575, "PBEsol": 447, "RPBE": 486}, "methods'_range_as_%_of_their_mean": 25.0}], "light_atoms_in_r²SCAN": [{"atom": "H#1", "neighbours_Å": {"S#2": 1.398}, "principal_axes": [{"axis": "-0.60 -0.35 0.72", "force_constant_eV/Å²": 15.6, "own_wavenumber_cm⁻¹": 2054, "quartiles_cm⁻¹": [2080, 2080, 2080]}, {"axis": "0.57 0.45 0.69", "force_constant_eV/Å²": 1.42, "own_wavenumber_cm⁻¹": 620, "quartiles_cm⁻¹": [640, 640, 640]}, {"axis": "0.56 -0.82 0.07", "force_constant_eV/Å²": 1.05, "own_wavenumber_cm⁻¹": 532, "quartiles_cm⁻¹": [540, 540, 540]}], "harmonic_zero_point_energy_saved_by_D_meV": 57}], "bonds_by_method_Å": {"H#1–S#2": {"r²SCAN": 1.398, "HSE06": 1.383, "PBEsol": 1.446, "RPBE": 1.417}}, "host_crystal": {"primitive_cell_Å": ["3.1690 0.0000 0.0000", "-1.5845 2.7444 0.0000", "0.0000 0.0000 12.3240"], "supercell_matrices": {"72 sites": [[2, 4, 0], [2, -2, 0], [-1, 0, -1]]}}, "run_times": ["r²SCAN relaxation, force constants and local modes, in VASP, in the small cell (73 atoms): 4,381 s on 16 vCPUs (AMD EPYC).", "HSE06 relaxation and displacements, in VASP, in the small cell (73 atoms): 23,787 s on 32 vCPUs (AMD EPYC).", "PBEsol relaxation and displacements, in VASP, in the small cell (73 atoms): 1,390 s on 16 vCPUs (AMD EPYC).", "RPBE relaxation and displacements, in VASP, in the small cell (73 atoms): 1,310 s on 16 vCPUs (AMD EPYC).", "r²SCAN single point at another spin, in VASP, in the small cell (73 atoms): 268 s on 16 vCPUs (AMD EPYC)."]}